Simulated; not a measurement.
{"material": "amorphous Ti₀.₉Zr₀.₁O₂ on 4H-SiC", "family": "amorphous insulators on GaN and silicon carbide", "design": {"channel": "4H-SiC", "host": "Ti", "guest": "Zr", "share": 0.1, "nitrogen": 0}, "what": "one periodic stack of amorphous Ti₀.₉Zr₀.₁O₂ and 4H-SiC(0001), with two interfaces", "formula": "Ti29Zr3C120H24O76Si120", "method": "Quenched from the melt with the learned potential PET-MAD, and partly relaxed in r²SCAN with the channel's inner planes held. The barriers use this stack's line-up, HSE06 edges for the channel, and dielectric-dependent PBE0 edges for the vibrating glass. The channel is two mirrored halves, whose backs are capped with hydrogen and face each other across a gap.", "check_against_measurements": {"summary": "Barriers for holes were compared with 18 photoemission values from three groups, mostly of simple oxides on GaN. A change of insulator within one group's values was 0.63 eV off, against 1.03 eV for predicting no change, but among the metal oxides alone it was hardly better than predicting no change. Barriers for electrons failed the same check (1.6 eV off, no better than no change), and oxynitrides, the interface's own dipole and the other properties are unchecked.", "properties": {"barrier for holes": {"bar": "missed, with an error in a change of 0.63 eV, where 0.5 was allowed and predicting no change gives 1.03", "least_change_taken_as_resolved": "0.65 eV"}}, "failed": {"barrier for electrons": "an error in a change of 1.63 eV, against a bar of 0.50 and 1.60 for predicting no change"}}, "caveats": ["The hybrid's gaps of these glasses can miss those of real films by about 2 eV either way. Silica's is 9.9 eV against a measured 8.9 (Afanas'ev and Stesmans, 2000), and MgO's barriers on GaN are 2.3 eV for holes and 0.1 for electrons, against a measured 1.2 and 2.8 (Supardan and colleagues, 2019)."], "caution": "Some of these results are doubtful; see the notes after them.", "quench_ps": 13.8, "barriers_ev": {"electrons": -0.113, "holes": 1.812}, "r2scan_gap_at_one_k_point_ev": 2.055, "largest_force_left_ev_angstrom": 0.174, "structure_from_learned_potential": {"lattice_angstrom": [[9.228, 5.328, 0.0], [-9.228, 5.328, 0.0], [0.0, 0.0, 44.907]], "sites_fractional": [["Si", 0.0038, 0.502, 0.6093], ["Si", 0.1681, 0.8327, 0.6099], ["Si", 0.0046, 0.0034, 0.6093], ["Si", 0.1651, 0.3333, 0.6096], ["Si", 0.3379, 0.6724, 0.6099], ["Si", 0.3385, 0.1712, 0.6118], ["Si", 0.4966, 0.5013, 0.6096], ["Si", 0.6705, 0.8366, 0.6096], ["Si", 0.5033, 0.0009, 0.6118], ["Si", 0.6675, 0.3341, 0.6101], ["Si", 0.8364, 0.6751, 0.6128], ["Si", 0.8364, 0.1667, 0.6103], ["C", 0.1697, 0.6683, 0.5953], ["C", 0.3359, 0.0024, 0.5978], ["C", 0.172, 0.1701, 0.5963], ["C", 0.3307, 0.5021, 0.5958], ["C", 0.5031, 0.8363, 0.5959], ["C", 0.5016, 0.3357, 0.5961], ["C", 0.6676, 0.6674, 0.5969], ["C", 0.8369, 0.0017, 0.5955], ["C", 0.6687, 0.1672, 0.5968], ["C", 0.8355, 0.5045, 0.598], ["C", 0.0028, 0.8352, 0.5962], ["C", 0.0001, 0.3341, 0.5958], ["Si", 0.1673, 0.6669, 0.5539], ["Si", 0.3338, 0.0006, 0.5549], ["Si", 0.168, 0.1673, 0.5543], ["Si", 0.3325, 0.5005, 0.5541], ["Si", 0.5004, 0.8339, 0.5542], ["Si", 0.4999, 0.3334, 0.5543], ["Si", 0.6671, 0.6667, 0.5546], ["Si", 0.8337, 0.0002, 0.554], ["Si", 0.6668, 0.1663, 0.5546], ["Si", 0.8335, 0.5013, 0.5549], ["Si", 0.0002, 0.8332, 0.5544], ["Si", 0.9999, 0.3333, 0.554], ["C", 0.1667, 0.5, 0.5403], ["C", 0.3333, 0.8333, 0.5403], ["C", 0.1667, 1.0, 0.5403], ["C", 0.3333, 0.3333, 0.5403], ["C", 0.5, 0.6667, 0.5403], ["C", 0.5, 0.1667, 0.5403], ["C", 0.6667, 0.5, 0.5403], ["C", 0.8333, 0.8333, 0.5403], ["C", 0.6667, 1.0, 0.5403], ["C", 0.8333, 0.3333, 0.5403], ["C", 0.0, 0.6667, 0.5403], ["C", 0.0, 0.1667, 0.5403], ["Si", 0.1667, 0.5, 0.4981], ["Si", 0.3333, 0.8333, 0.4981], ["Si", 0.1667, 1.0, 0.4981], ["Si", 0.3333, 0.3333, 0.4981], ["Si", 0.5, 0.6667, 0.4981], ["Si", 0.5, 0.1667, 0.4981], ["Si", 0.6667, 0.5, 0.4981], ["Si", 0.8333, 0.8333, 0.4981], ["Si", 0.6667, 1.0, 0.4981], ["Si", 0.8333, 0.3333, 0.4981], ["Si", 0.0, 0.6667, 0.4981], ["Si", 0.0, 0.1667, 0.4981], ["C", 0.1667, 0.6667, 0.4841], ["C", 0.3333, 0.0, 0.4841], ["C", 0.1667, 0.1667, 0.4841], ["C", 0.3333, 0.5, 0.4841], ["C", 0.5, 0.8333, 0.4841], ["C", 0.5, 0.3333, 0.4841], ["C", 0.6667, 0.6667, 0.4841], ["C", 0.8333, 0.0, 0.4841], ["C", 0.6667, 0.1667, 0.4841], ["C", 0.8333, 0.5, 0.4841], ["C", 0.0, 0.8333, 0.4841], ["C", 0.0, 0.3333, 0.4841], ["Si", 0.1667, 0.6667, 0.442], ["Si", 0.3333, 0.0, 0.442], ["Si", 0.1667, 0.1667, 0.442], ["Si", 0.3333, 0.5, 0.442], ["Si", 0.5, 0.8333, 0.442], ["Si", 0.5, 0.3333, 0.442], ["Si", 0.6667, 0.6667, 0.442], ["Si", 0.8333, 0.0, 0.442], ["Si", 0.6667, 0.1667, 0.442], ["Si", 0.8333, 0.5, 0.442], ["Si", 0.0, 0.8333, 0.442], ["Si", 0.0, 0.3333, 0.442], ["C", 1.0, 0.5, 0.4281], ["C", 0.1667, 0.8333, 0.4281], ["C", 0.0, 0.0, 0.4281], ["C", 0.1667, 0.3333, 0.4281], ["C", 0.3333, 0.6667, 0.4281], ["C", 0.3333, 0.1667, 0.4281], ["C", 0.5, 0.5, 0.4281], ["C", 0.6667, 0.8333, 0.4281], ["C", 0.5, 1.0, 0.4281], ["C", 0.6667, 0.3333, 0.4281], ["C", 0.8333, 0.6667, 0.4281], ["C", 0.8333, 0.1667, 0.4281], ["Si", 1.0, 0.5, 0.386], ["Si", 0.1667, 0.8333, 0.386], ["Si", 0.0, 0.0, 0.386], ["Si", 0.1667, 0.3333, 0.386], ["Si", 0.3333, 0.6667, 0.386], ["Si", 0.3333, 0.1667, 0.386], ["Si", 0.5, 0.5, 0.386], ["Si", 0.6667, 0.8333, 0.386], ["Si", 0.5, 1.0, 0.386], ["Si", 0.6667, 0.3333, 0.386], ["Si", 0.8333, 0.6667, 0.386], ["Si", 0.8333, 0.1667, 0.386], ["C", 0.1667, 0.6667, 0.3719], ["C", 0.3333, 0.0, 0.3719], ["C", 0.1667, 0.1667, 0.3719], ["C", 0.3333, 0.5, 0.3719], ["C", 0.5, 0.8333, 0.3719], ["C", 0.5, 0.3333, 0.3719], ["C", 0.6667, 0.6667, 0.3719], ["C", 0.8333, 0.0, 0.3719], ["C", 0.6667, 0.1667, 0.3719], ["C", 0.8333, 0.5, 0.3719], ["C", 0.0, 0.8333, 0.3719], ["C", 0.0, 0.3333, 0.3719], ["H", 0.1667, 0.6667, 0.3481], ["H", 0.3333, 0.0, 0.3481], ["H", 0.1667, 0.1667, 0.3481], ["H", 0.3333, 0.5, 0.3481], ["H", 0.5, 0.8333, 0.3481], ["H", 0.5, 0.3333, 0.3481], ["H", 0.6667, 0.6667, 0.3481], ["H", 0.8333, 0.0, 0.3481], ["H", 0.6667, 0.1667, 0.3481], ["H", 0.8333, 0.5, 0.3481], ["H", 0.0, 0.8333, 0.3481], ["H", 0.0, 0.3333, 0.3481], ["Si", 0.9969, 0.4989, 0.0014], ["Si", 0.1692, 0.8345, 0.9995], ["Si", 0.9984, 0.0042, 0.9982], ["Si", 0.1637, 0.3322, 0.0008], ["Si", 0.3287, 0.6622, 0.9995], ["Si", 0.3321, 0.1613, 0.9986], ["Si", 0.4976, 0.5, 0.0008], ["Si", 0.6649, 0.8312, 0.0021], ["Si", 0.4986, 0.9988, 0.9994], ["Si", 0.6635, 0.3323, 0.0005], ["Si", 0.8287, 0.6684, 0.9987], ["Si", 0.8298, 0.1654, 0.0018], ["C", 0.1647, 0.6663, 0.014], ["C", 0.3339, 0.9991, 0.0143], ["C", 0.167, 0.1662, 0.013], ["C", 0.3304, 0.4984, 0.0143], ["C", 0.4959, 0.8309, 0.0135], ["C", 0.4959, 0.3311, 0.0134], ["C", 0.6645, 0.6652, 0.0152], ["C", 0.8321, 0.9994, 0.0146], ["C", 0.6635, 0.1653, 0.0142], ["C", 0.831, 0.5015, 0.0133], ["C", 0.9997, 0.8353, 0.0117], ["C", 0.9971, 0.3321, 0.015], ["Si", 0.1667, 0.667, 0.056], ["Si", 0.3336, 0.0, 0.056], ["Si", 0.1669, 0.1663, 0.0555], ["Si", 0.3329, 0.4999, 0.0562], ["Si", 0.4987, 0.8328, 0.0559], ["Si", 0.4988, 0.3326, 0.0558], ["Si", 0.6665, 0.6662, 0.0565], ["Si", 0.8337, 0.9999, 0.0563], ["Si", 0.6657, 0.1662, 0.0562], ["Si", 0.8329, 0.5006, 0.0558], ["Si", 1.0, 0.834, 0.0551], ["Si", 0.9996, 0.3332, 0.0566], ["C", 0.1667, 0.5, 0.07], ["C", 0.3333, 0.8333, 0.07], ["C", 0.1667, 1.0, 0.07], ["C", 0.3333, 0.3333, 0.07], ["C", 0.5, 0.6667, 0.07], ["C", 0.5, 0.1667, 0.07], ["C", 0.6667, 0.5, 0.07], ["C", 0.8333, 0.8333, 0.07], ["C", 0.6667, 1.0, 0.07], ["C", 0.8333, 0.3333, 0.07], ["C", 0.0, 0.6667, 0.07], ["C", 0.0, 0.1667, 0.07], ["Si", 0.1667, 0.5, 0.1121], ["Si", 0.3333, 0.8333, 0.1121], ["Si", 0.1667, 1.0, 0.1121], ["Si", 0.3333, 0.3333, 0.1121], ["Si", 0.5, 0.6667, 0.1121], ["Si", 0.5, 0.1667, 0.1121], ["Si", 0.6667, 0.5, 0.1121], ["Si", 0.8333, 0.8333, 0.1121], ["Si", 0.6667, 1.0, 0.1121], ["Si", 0.8333, 0.3333, 0.1121], ["Si", 0.0, 0.6667, 0.1121], ["Si", 0.0, 0.1667, 0.1121], ["C", 0.1667, 0.6667, 0.1262], ["C", 0.3333, 0.0, 0.1262], ["C", 0.1667, 0.1667, 0.1262], ["C", 0.3333, 0.5, 0.1262], ["C", 0.5, 0.8333, 0.1262], ["C", 0.5, 0.3333, 0.1262], ["C", 0.6667, 0.6667, 0.1262], ["C", 0.8333, 0.0, 0.1262], ["C", 0.6667, 0.1667, 0.1262], ["C", 0.8333, 0.5, 0.1262], ["C", 0.0, 0.8333, 0.1262], ["C", 0.0, 0.3333, 0.1262], ["Si", 0.1667, 0.6667, 0.1682], ["Si", 0.3333, 0.0, 0.1682], ["Si", 0.1667, 0.1667, 0.1682], ["Si", 0.3333, 0.5, 0.1682], ["Si", 0.5, 0.8333, 0.1682], ["Si", 0.5, 0.3333, 0.1682], ["Si", 0.6667, 0.6667, 0.1682], ["Si", 0.8333, 0.0, 0.1682], ["Si", 0.6667, 0.1667, 0.1682], ["Si", 0.8333, 0.5, 0.1682], ["Si", 0.0, 0.8333, 0.1682], ["Si", 0.0, 0.3333, 0.1682], ["C", 1.0, 0.5, 0.1821], ["C", 0.1667, 0.8333, 0.1821], ["C", 0.0, 0.0, 0.1821], ["C", 0.1667, 0.3333, 0.1821], ["C", 0.3333, 0.6667, 0.1821], ["C", 0.3333, 0.1667, 0.1821], ["C", 0.5, 0.5, 0.1821], ["C", 0.6667, 0.8333, 0.1821], ["C", 0.5, 1.0, 0.1821], ["C", 0.6667, 0.3333, 0.1821], ["C", 0.8333, 0.6667, 0.1821], ["C", 0.8333, 0.1667, 0.1821], ["Si", 1.0, 0.5, 0.2243], ["Si", 0.1667, 0.8333, 0.2243], ["Si", 0.0, 0.0, 0.2243], ["Si", 0.1667, 0.3333, 0.2243], ["Si", 0.3333, 0.6667, 0.2243], ["Si", 0.3333, 0.1667, 0.2243], ["Si", 0.5, 0.5, 0.2243], ["Si", 0.6667, 0.8333, 0.2243], ["Si", 0.5, 1.0, 0.2243], ["Si", 0.6667, 0.3333, 0.2243], ["Si", 0.8333, 0.6667, 0.2243], ["Si", 0.8333, 0.1667, 0.2243], ["C", 0.1667, 0.6667, 0.2383], ["C", 0.3333, 0.0, 0.2383], ["C", 0.1667, 0.1667, 0.2383], ["C", 0.3333, 0.5, 0.2383], ["C", 0.5, 0.8333, 0.2383], ["C", 0.5, 0.3333, 0.2383], ["C", 0.6667, 0.6667, 0.2383], ["C", 0.8333, 0.0, 0.2383], ["C", 0.6667, 0.1667, 0.2383], ["C", 0.8333, 0.5, 0.2383], ["C", 0.0, 0.8333, 0.2383], ["C", 0.0, 0.3333, 0.2383], ["H", 0.1667, 0.6667, 0.2621], ["H", 0.3333, 0.0, 0.2621], ["H", 0.1667, 0.1667, 0.2621], ["H", 0.3333, 0.5, 0.2621], ["H", 0.5, 0.8333, 0.2621], ["H", 0.5, 0.3333, 0.2621], ["H", 0.6667, 0.6667, 0.2621], ["H", 0.8333, 0.0, 0.2621], ["H", 0.6667, 0.1667, 0.2621], ["H", 0.8333, 0.5, 0.2621], ["H", 0.0, 0.8333, 0.2621], ["H", 0.0, 0.3333, 0.2621], ["O", 0.9455, 0.3164, 0.6999], ["O", 0.0374, 0.3275, 0.9159], ["O", 0.073, 0.6378, 0.7017], ["Ti", 0.8997, 0.4539, 0.7137], ["O", 0.2419, 0.8863, 0.7458], ["O", 0.4639, 0.4927, 0.6448], ["O", 0.3986, 0.7824, 0.7138], ["O", 0.1947, 0.846, 0.9632], ["O", 0.1215, 0.0172, 0.8032], ["O", 0.0406, 0.4478, 0.7904], ["O", 0.2737, 0.0937, 0.8555], ["Ti", 0.3178, 0.3891, 0.6733], ["O", 0.4401, 0.621, 0.8143], ["O", 0.5129, 0.1487, 0.7074], ["Ti", 0.4537, 0.2267, 0.8652], ["O", 0.2475, 0.796, 0.8578], ["Ti", 0.4351, 0.614, 0.7262], ["Ti", 0.7079, 0.864, 0.8199], ["O", 0.3567, 0.1855, 0.6488], ["O", 0.1621, 0.2392, 0.7006], ["O", 0.0128, 0.1771, 0.7676], ["O", 0.7727, 0.8385, 0.7854], ["Ti", 0.2804, 0.5643, 0.7879], ["O", 0.7644, 0.3034, 0.9084], ["Zr", 0.5487, 0.8647, 0.6763], ["Ti", 0.6481, 0.1346, 0.7289], ["O", 0.8507, 0.7282, 0.7105], ["O", 0.2584, 0.7184, 0.7849], ["O", 0.8624, 0.5386, 0.8689], ["Ti", 0.1442, 0.4927, 0.9431], ["O", 0.0047, 0.4953, 0.9646], ["O", 0.5839, 0.7342, 0.9144], ["Ti", 0.1706, 0.2606, 0.7415], ["O", 0.8289, 0.5496, 0.8069], ["O", 0.9956, 0.0324, 0.9622], ["Ti", 0.8315, 0.6444, 0.8416], ["O", 0.0298, 0.922, 0.753], ["O", 0.4534, 0.7053, 0.762], ["Ti", 0.2456, 0.0297, 0.7738], ["O", 0.1997, 0.386, 0.8185], ["Ti", 0.3194, 0.9861, 0.9376], ["O", 0.3379, 0.5856, 0.8728], ["Ti", 0.8761, 0.4497, 0.7804], ["O", 0.4208, 0.8809, 0.9109], ["O", 0.4639, 0.1882, 0.9065], ["O", 0.574, 0.1886, 0.844], ["Ti", 0.1655, 0.908, 0.8667], ["O", 0.0993, 0.9057, 0.6951], ["O", 0.1648, 0.8085, 0.6463], ["Zr", 0.942, 0.4188, 0.8858], ["O", 0.0131, 0.0104, 0.6453], ["O", 0.5652, 0.5473, 0.7396], ["Ti", 0.9708, 0.267, 0.8137], ["O", 0.8075, 0.673, 0.9628], ["O", 0.1873, 0.9293, 0.9071], ["Ti", 0.9518, 0.1523, 0.939], ["O", 0.7408, 0.4426, 0.6981], ["O", 0.7833, 0.2472, 0.8011], ["O", 0.5077, 0.9938, 0.6481], ["O", 0.8998, 0.0089, 0.694], ["Ti", 0.3628, 0.4856, 0.8424], ["Ti", 0.9624, 0.9944, 0.7836], ["Ti", 0.1651, 0.6608, 0.6661], ["O", 0.3323, 0.136, 0.9622], ["O", 0.0257, 0.5108, 0.6459], ["O", 0.4753, 0.3834, 0.6932], ["O", 0.8102, 0.036, 0.9139], ["O", 0.5858, 0.9423, 0.8219], ["O", 0.3078, 0.6373, 0.963], ["O", 0.5824, 0.6953, 0.696], ["Ti", 0.9351, 0.8719, 0.6764], ["O", 0.7852, 0.3155, 0.7456], ["Ti", 0.3021, 0.7223, 0.8873], ["O", 0.2619, 0.4538, 0.7513], ["Ti", 0.5854, 0.1018, 0.8097], ["O", 0.8874, 0.0565, 0.8192], ["O", 0.2873, 0.1973, 0.7547], ["Ti", 0.9754, 0.1862, 0.6775], ["O", 0.3422, 0.6905, 0.6471], ["O", 0.7094, 0.7251, 0.8434], ["O", 0.5612, 0.0128, 0.7606], ["O", 0.9928, 0.8154, 0.8484], ["Ti", 0.3871, 0.8384, 0.7539], ["Ti", 0.6606, 0.5737, 0.7067], ["O", 0.6619, 0.8247, 0.9658], ["O", 0.8245, 0.1592, 0.9651], ["Ti", 0.6291, 0.332, 0.9253], ["Zr", 0.6122, 0.9167, 0.9315], ["O", 0.8542, 0.1688, 0.6462], ["O", 0.6558, 0.3224, 0.6463], ["O", 0.5006, 0.5122, 0.9644], ["O", 0.6726, 0.8463, 0.6455], ["O", 0.9572, 0.3181, 0.8505], ["O", 0.155, 0.3211, 0.6465], ["O", 0.132, 0.5952, 0.9074], ["O", 0.4635, 0.3945, 0.8539], ["O", 0.6774, 0.0268, 0.7031], ["Ti", 0.5177, 0.2549, 0.6751], ["Ti", 0.6441, 0.6375, 0.9396], ["O", 0.3004, 0.5193, 0.6939], ["O", 0.147, 0.3352, 0.9644], ["O", 0.9434, 0.5834, 0.7489], ["O", 0.6574, 0.3273, 0.9646], ["O", 0.4993, 0.9946, 0.9623], ["Ti", 0.0415, 0.7901, 0.7275], ["O", 0.8467, 0.706, 0.6486], ["O", 0.6474, 0.5029, 0.9148], ["O", 0.4063, 0.0671, 0.7946]]}, "structure_after_r2scan": {"lattice_angstrom": [[9.228, 5.328, 0.0], [-9.228, 5.328, 0.0], [0.0, 0.0, 44.907]], "sites_fractional": [["Si", 0.0017, 0.4996, 0.6092], ["Si", 0.1668, 0.8339, 0.6089], ["Si", 0.005, 0.0025, 0.6091], ["Si", 0.1677, 0.3335, 0.6098], ["Si", 0.3382, 0.6704, 0.61], ["Si", 0.3369, 0.1693, 0.6104], ["Si", 0.4989, 0.5012, 0.6094], ["Si", 0.6703, 0.8355, 0.6093], ["Si", 0.5035, 0.0003, 0.6125], ["Si", 0.6683, 0.332, 0.6098], ["Si", 0.8362, 0.6738, 0.6129], ["Si", 0.8388, 0.1656, 0.6105], ["C", 0.1696, 0.6676, 0.5958], ["C", 0.3366, 0.0016, 0.5975], ["C", 0.1713, 0.1694, 0.5958], ["C", 0.3327, 0.502, 0.596], ["C", 0.5025, 0.8357, 0.5964], ["C", 0.5026, 0.3349, 0.5961], ["C", 0.6682, 0.667, 0.5968], ["C", 0.8371, 0.0004, 0.5955], ["C", 0.6699, 0.1654, 0.5971], ["C", 0.8348, 0.5032, 0.598], ["C", 0.0015, 0.8342, 0.5959], ["C", 0.0018, 0.3339, 0.596], ["Si", 0.1674, 0.6666, 0.5539], ["Si", 0.3342, 0.0005, 0.5547], ["Si", 0.1677, 0.1672, 0.554], ["Si", 0.3328, 0.5005, 0.5541], ["Si", 0.5001, 0.8339, 0.5543], ["Si", 0.5003, 0.3335, 0.5542], ["Si", 0.6673, 0.6665, 0.5546], ["Si", 0.8339, 0.0, 0.554], ["Si", 0.667, 0.1656, 0.5547], ["Si", 0.8332, 0.501, 0.5549], ["Si", 0.9996, 0.833, 0.5542], ["Si", 0.0002, 0.3332, 0.5541], ["C", 0.1667, 0.5, 0.5403], ["C", 0.3333, 0.8333, 0.5403], ["C", 0.1667, 1.0, 0.5403], ["C", 0.3333, 0.3333, 0.5403], ["C", 0.5, 0.6667, 0.5403], ["C", 0.5, 0.1667, 0.5403], ["C", 0.6667, 0.5, 0.5403], ["C", 0.8333, 0.8333, 0.5403], ["C", 0.6667, 1.0, 0.5403], ["C", 0.8333, 0.3333, 0.5403], ["C", 0.0, 0.6667, 0.5403], ["C", 0.0, 0.1667, 0.5403], ["Si", 0.1667, 0.5, 0.4981], ["Si", 0.3333, 0.8333, 0.4981], ["Si", 0.1667, 1.0, 0.4981], ["Si", 0.3333, 0.3333, 0.4981], ["Si", 0.5, 0.6667, 0.4981], ["Si", 0.5, 0.1667, 0.4981], ["Si", 0.6667, 0.5, 0.4981], ["Si", 0.8333, 0.8333, 0.4981], ["Si", 0.6667, 1.0, 0.4981], ["Si", 0.8333, 0.3333, 0.4981], ["Si", 0.0, 0.6667, 0.4981], ["Si", 0.0, 0.1667, 0.4981], ["C", 0.1667, 0.6667, 0.4841], ["C", 0.3333, 0.0, 0.4841], ["C", 0.1667, 0.1667, 0.4841], ["C", 0.3333, 0.5, 0.4841], ["C", 0.5, 0.8333, 0.4841], ["C", 0.5, 0.3333, 0.4841], ["C", 0.6667, 0.6667, 0.4841], ["C", 0.8333, 0.0, 0.4841], ["C", 0.6667, 0.1667, 0.4841], ["C", 0.8333, 0.5, 0.4841], ["C", 0.0, 0.8333, 0.4841], ["C", 0.0, 0.3333, 0.4841], ["Si", 0.1667, 0.6667, 0.442], ["Si", 0.3333, 0.0, 0.442], ["Si", 0.1667, 0.1667, 0.442], ["Si", 0.3333, 0.5, 0.442], ["Si", 0.5, 0.8333, 0.442], ["Si", 0.5, 0.3333, 0.442], ["Si", 0.6667, 0.6667, 0.442], ["Si", 0.8333, 0.0, 0.442], ["Si", 0.6667, 0.1667, 0.442], ["Si", 0.8333, 0.5, 0.442], ["Si", 0.0, 0.8333, 0.442], ["Si", 0.0, 0.3333, 0.442], ["C", 1.0, 0.5, 0.4281], ["C", 0.1667, 0.8333, 0.4281], ["C", 0.0, 0.0, 0.4281], ["C", 0.1667, 0.3333, 0.4281], ["C", 0.3333, 0.6667, 0.4281], ["C", 0.3333, 0.1667, 0.4281], ["C", 0.5, 0.5, 0.4281], ["C", 0.6667, 0.8333, 0.4281], ["C", 0.5, 1.0, 0.4281], ["C", 0.6667, 0.3333, 0.4281], ["C", 0.8333, 0.6667, 0.4281], ["C", 0.8333, 0.1667, 0.4281], ["Si", 1.0, 0.5, 0.386], ["Si", 0.1667, 0.8333, 0.386], ["Si", 0.0, 0.0, 0.386], ["Si", 0.1667, 0.3333, 0.386], ["Si", 0.3333, 0.6667, 0.386], ["Si", 0.3333, 0.1667, 0.386], ["Si", 0.5, 0.5, 0.386], ["Si", 0.6667, 0.8333, 0.386], ["Si", 0.5, 1.0, 0.386], ["Si", 0.6667, 0.3333, 0.386], ["Si", 0.8333, 0.6667, 0.386], ["Si", 0.8333, 0.1667, 0.386], ["C", 0.1667, 0.6667, 0.3719], ["C", 0.3333, 0.0, 0.3719], ["C", 0.1667, 0.1667, 0.3719], ["C", 0.3333, 0.5, 0.3719], ["C", 0.5, 0.8333, 0.3719], ["C", 0.5, 0.3333, 0.3719], ["C", 0.6667, 0.6667, 0.3719], ["C", 0.8333, 0.0, 0.3719], ["C", 0.6667, 0.1667, 0.3719], ["C", 0.8333, 0.5, 0.3719], ["C", 0.0, 0.8333, 0.3719], ["C", 0.0, 0.3333, 0.3719], ["H", 0.1667, 0.6667, 0.3481], ["H", 0.3333, 0.0, 0.3481], ["H", 0.1667, 0.1667, 0.3481], ["H", 0.3333, 0.5, 0.3481], ["H", 0.5, 0.8333, 0.3481], ["H", 0.5, 0.3333, 0.3481], ["H", 0.6667, 0.6667, 0.3481], ["H", 0.8333, 0.0, 0.3481], ["H", 0.6667, 0.1667, 0.3481], ["H", 0.8333, 0.5, 0.3481], ["H", 0.0, 0.8333, 0.3481], ["H", 0.0, 0.3333, 0.3481], ["Si", 0.9969, 0.4988, 0.0013], ["Si", 0.1684, 0.8327, 0.9993], ["Si", 0.9978, 0.0033, 0.9981], ["Si", 0.1635, 0.3301, 0.0014], ["Si", 0.3291, 0.662, 0.0007], ["Si", 0.3308, 0.1593, 0.9978], ["Si", 0.496, 0.4988, 0.001], ["Si", 0.6638, 0.8308, 0.002], ["Si", 0.4976, 0.999, 0.0005], ["Si", 0.6635, 0.3323, 0.9997], ["Si", 0.826, 0.6674, 0.9981], ["Si", 0.8282, 0.1638, 0.0015], ["C", 0.1642, 0.6656, 0.0143], ["C", 0.3319, 0.9979, 0.0144], ["C", 0.1666, 0.1644, 0.0131], ["C", 0.3299, 0.497, 0.0148], ["C", 0.4963, 0.8311, 0.014], ["C", 0.4957, 0.3301, 0.0128], ["C", 0.663, 0.6647, 0.015], ["C", 0.8313, 0.9985, 0.0144], ["C", 0.6638, 0.1664, 0.0142], ["C", 0.8303, 0.5012, 0.0128], ["C", 0.9982, 0.8337, 0.0111], ["C", 0.996, 0.3308, 0.0147], ["Si", 0.1664, 0.6669, 0.0561], ["Si", 0.333, 0.9998, 0.056], ["Si", 0.167, 0.1659, 0.0555], ["Si", 0.3328, 0.4994, 0.0564], ["Si", 0.4988, 0.8327, 0.0561], ["Si", 0.4986, 0.3321, 0.0555], ["Si", 0.6663, 0.6662, 0.0564], ["Si", 0.8335, 0.9997, 0.0562], ["Si", 0.666, 0.1667, 0.0562], ["Si", 0.8327, 0.5006, 0.0556], ["Si", 0.9996, 0.8335, 0.0549], ["Si", 0.9991, 0.3327, 0.0564], ["C", 0.1667, 0.5, 0.07], ["C", 0.3333, 0.8333, 0.07], ["C", 0.1667, 1.0, 0.07], ["C", 0.3333, 0.3333, 0.07], ["C", 0.5, 0.6667, 0.07], ["C", 0.5, 0.1667, 0.07], ["C", 0.6667, 0.5, 0.07], ["C", 0.8333, 0.8333, 0.07], ["C", 0.6667, 1.0, 0.07], ["C", 0.8333, 0.3333, 0.07], ["C", 0.0, 0.6667, 0.07], ["C", 0.0, 0.1667, 0.07], ["Si", 0.1667, 0.5, 0.1121], ["Si", 0.3333, 0.8333, 0.1121], ["Si", 0.1667, 1.0, 0.1121], ["Si", 0.3333, 0.3333, 0.1121], ["Si", 0.5, 0.6667, 0.1121], ["Si", 0.5, 0.1667, 0.1121], ["Si", 0.6667, 0.5, 0.1121], ["Si", 0.8333, 0.8333, 0.1121], ["Si", 0.6667, 1.0, 0.1121], ["Si", 0.8333, 0.3333, 0.1121], ["Si", 0.0, 0.6667, 0.1121], ["Si", 0.0, 0.1667, 0.1121], ["C", 0.1667, 0.6667, 0.1262], ["C", 0.3333, 0.0, 0.1262], ["C", 0.1667, 0.1667, 0.1262], ["C", 0.3333, 0.5, 0.1262], ["C", 0.5, 0.8333, 0.1262], ["C", 0.5, 0.3333, 0.1262], ["C", 0.6667, 0.6667, 0.1262], ["C", 0.8333, 0.0, 0.1262], ["C", 0.6667, 0.1667, 0.1262], ["C", 0.8333, 0.5, 0.1262], ["C", 0.0, 0.8333, 0.1262], ["C", 0.0, 0.3333, 0.1262], ["Si", 0.1667, 0.6667, 0.1682], ["Si", 0.3333, 0.0, 0.1682], ["Si", 0.1667, 0.1667, 0.1682], ["Si", 0.3333, 0.5, 0.1682], ["Si", 0.5, 0.8333, 0.1682], ["Si", 0.5, 0.3333, 0.1682], ["Si", 0.6667, 0.6667, 0.1682], ["Si", 0.8333, 0.0, 0.1682], ["Si", 0.6667, 0.1667, 0.1682], ["Si", 0.8333, 0.5, 0.1682], ["Si", 0.0, 0.8333, 0.1682], ["Si", 0.0, 0.3333, 0.1682], ["C", 1.0, 0.5, 0.1821], ["C", 0.1667, 0.8333, 0.1821], ["C", 0.0, 0.0, 0.1821], ["C", 0.1667, 0.3333, 0.1821], ["C", 0.3333, 0.6667, 0.1821], ["C", 0.3333, 0.1667, 0.1821], ["C", 0.5, 0.5, 0.1821], ["C", 0.6667, 0.8333, 0.1821], ["C", 0.5, 1.0, 0.1821], ["C", 0.6667, 0.3333, 0.1821], ["C", 0.8333, 0.6667, 0.1821], ["C", 0.8333, 0.1667, 0.1821], ["Si", 1.0, 0.5, 0.2243], ["Si", 0.1667, 0.8333, 0.2243], ["Si", 0.0, 0.0, 0.2243], ["Si", 0.1667, 0.3333, 0.2243], ["Si", 0.3333, 0.6667, 0.2243], ["Si", 0.3333, 0.1667, 0.2243], ["Si", 0.5, 0.5, 0.2243], ["Si", 0.6667, 0.8333, 0.2243], ["Si", 0.5, 1.0, 0.2243], ["Si", 0.6667, 0.3333, 0.2243], ["Si", 0.8333, 0.6667, 0.2243], ["Si", 0.8333, 0.1667, 0.2243], ["C", 0.1667, 0.6667, 0.2383], ["C", 0.3333, 0.0, 0.2383], ["C", 0.1667, 0.1667, 0.2383], ["C", 0.3333, 0.5, 0.2383], ["C", 0.5, 0.8333, 0.2383], ["C", 0.5, 0.3333, 0.2383], ["C", 0.6667, 0.6667, 0.2383], ["C", 0.8333, 0.0, 0.2383], ["C", 0.6667, 0.1667, 0.2383], ["C", 0.8333, 0.5, 0.2383], ["C", 0.0, 0.8333, 0.2383], ["C", 0.0, 0.3333, 0.2383], ["H", 0.1667, 0.6667, 0.2621], ["H", 0.3333, 0.0, 0.2621], ["H", 0.1667, 0.1667, 0.2621], ["H", 0.3333, 0.5, 0.2621], ["H", 0.5, 0.8333, 0.2621], ["H", 0.5, 0.3333, 0.2621], ["H", 0.6667, 0.6667, 0.2621], ["H", 0.8333, 0.0, 0.2621], ["H", 0.6667, 0.1667, 0.2621], ["H", 0.8333, 0.5, 0.2621], ["H", 0.0, 0.8333, 0.2621], ["H", 0.0, 0.3333, 0.2621], ["O", 0.9803, 0.3113, 0.6988], ["O", 0.0351, 0.3307, 0.917], ["O", 0.1078, 0.6398, 0.701], ["Ti", 0.9344, 0.4501, 0.7127], ["O", 0.278, 0.8858, 0.7458], ["O", 0.4717, 0.4929, 0.6451], ["O", 0.4206, 0.761, 0.7163], ["O", 0.1928, 0.8398, 0.963], ["O", 0.1827, 0.0811, 0.798], ["O", 0.0703, 0.4497, 0.7904], ["O", 0.3182, 0.0379, 0.8534], ["Ti", 0.3378, 0.3593, 0.6717], ["O", 0.46, 0.6027, 0.819], ["O", 0.5338, 0.139, 0.7083], ["Ti", 0.4771, 0.1981, 0.8644], ["O", 0.294, 0.7637, 0.8619], ["Ti", 0.4758, 0.6062, 0.73], ["Ti", 0.7684, 0.8947, 0.8185], ["O", 0.3501, 0.1809, 0.6477], ["O", 0.1755, 0.2041, 0.6947], ["O", 0.0497, 0.1795, 0.7553], ["O", 0.8173, 0.8683, 0.7829], ["Ti", 0.3141, 0.5617, 0.7907], ["O", 0.7828, 0.3549, 0.9049], ["Zr", 0.556, 0.8539, 0.678], ["Ti", 0.6732, 0.1308, 0.7286], ["O", 0.8784, 0.7249, 0.7101], ["O", 0.2939, 0.7185, 0.7862], ["O", 0.9616, 0.6199, 0.8707], ["Ti", 0.1512, 0.4908, 0.9454], ["O", 0.0076, 0.4964, 0.9646], ["O", 0.5488, 0.7385, 0.9149], ["Ti", 0.2203, 0.2801, 0.7336], ["O", 0.8588, 0.544, 0.807], ["O", 0.9937, 0.0298, 0.962], ["Ti", 0.8967, 0.6742, 0.8374], ["O", 0.0649, 0.9123, 0.756], ["O", 0.4961, 0.7049, 0.7652], ["Ti", 0.2892, 0.0496, 0.7705], ["O", 0.2117, 0.3759, 0.8213], ["Ti", 0.3162, 0.9774, 0.9369], ["O", 0.3459, 0.538, 0.878], ["Ti", 0.9057, 0.4494, 0.779], ["O", 0.429, 0.8956, 0.913], ["O", 0.4828, 0.1897, 0.9066], ["O", 0.6186, 0.1879, 0.8449], ["Ti", 0.1913, 0.8598, 0.8659], ["O", 0.128, 0.9074, 0.6968], ["O", 0.1579, 0.8173, 0.6455], ["Zr", 0.9758, 0.4488, 0.8872], ["O", 0.0192, 0.0104, 0.6452], ["O", 0.6033, 0.5337, 0.7366], ["Ti", 0.0014, 0.2853, 0.8169], ["O", 0.7957, 0.6692, 0.9622], ["O", 0.1913, 0.918, 0.9052], ["Ti", 0.954, 0.1517, 0.9388], ["O", 0.789, 0.4542, 0.6961], ["O", 0.8119, 0.251, 0.7997], ["O", 0.5042, 0.998, 0.6496], ["O", 0.9107, 0.9915, 0.6937], ["Ti", 0.3747, 0.4585, 0.8451], ["Ti", 0.0118, 0.0252, 0.7788], ["Ti", 0.1626, 0.6663, 0.6629], ["O", 0.3293, 0.1315, 0.9616], ["O", 0.0186, 0.5079, 0.6459], ["O", 0.5046, 0.3595, 0.6889], ["O", 0.8126, 0.0371, 0.9138], ["O", 0.6275, 0.948, 0.8201], ["O", 0.3127, 0.6379, 0.9643], ["O", 0.6019, 0.6874, 0.6956], ["Ti", 0.9616, 0.8695, 0.6769], ["O", 0.8148, 0.3149, 0.7441], ["Ti", 0.3581, 0.7054, 0.8932], ["O", 0.3046, 0.4544, 0.7573], ["Ti", 0.6198, 0.107, 0.8089], ["O", 0.9412, 0.0833, 0.817], ["O", 0.325, 0.1988, 0.7454], ["Ti", 0.9902, 0.1713, 0.6754], ["O", 0.339, 0.6855, 0.6479], ["O", 0.7824, 0.7589, 0.8415], ["O", 0.5918, 0.0085, 0.7603], ["O", 0.0703, 0.8297, 0.8336], ["Ti", 0.4186, 0.83, 0.7554], ["Ti", 0.694, 0.5703, 0.7021], ["O", 0.6586, 0.825, 0.9653], ["O", 0.8181, 0.1517, 0.9645], ["Ti", 0.6351, 0.3501, 0.9244], ["Zr", 0.6158, 0.9376, 0.9338], ["O", 0.8615, 0.1633, 0.6463], ["O", 0.6568, 0.3122, 0.6461], ["O", 0.4961, 0.5116, 0.9643], ["O", 0.6692, 0.8428, 0.6452], ["O", 0.9724, 0.3373, 0.8523], ["O", 0.1681, 0.3237, 0.6466], ["O", 0.1732, 0.6024, 0.9102], ["O", 0.465, 0.3534, 0.8528], ["O", 0.6954, 0.0209, 0.7016], ["Ti", 0.5131, 0.2095, 0.6719], ["Ti", 0.633, 0.6416, 0.9399], ["O", 0.3304, 0.4605, 0.7041], ["O", 0.15, 0.3305, 0.9648], ["O", 0.9795, 0.5837, 0.7481], ["O", 0.6607, 0.3308, 0.9634], ["O", 0.4997, 0.9982, 0.9638], ["Ti", 0.0778, 0.79, 0.7288], ["O", 0.8467, 0.7008, 0.6492], ["O", 0.6356, 0.5152, 0.9134], ["O", 0.4508, 0.0903, 0.7924]]}, "definitions": "The barrier for holes is the channel's valence edge less the insulator's, and that for electrons is the insulator's conduction edge less the channel's. By our own rule, the glass's valence edge passes over one filled level for every 20 anions, which in oxides usually puts it 0.2 to 0.7 eV under the highest, and with nitrogen can put it further. Its conduction edge passes over up to as many empty levels that are spread over fewer than ten atoms.", "notes_on_the_results": {"known_limit": "Against 12 measured cases on GaN and SiC, ten of this method's conduction edges were within about 0.8 eV, as often high as low. MgO's was about 3 eV too low, and that of an oxide of Al and Ti 1.5 eV too high. So a change in the barrier for electrons between insulators was no better than predicting none. "}, "run_times": ["r²SCAN and HSE06 on the channel's crystal (8 atoms): 8 s on 16 vCPUs (Intel Xeon).", "melt, quench and vibrations of the glass with PET-MAD, 6 runs (102 atoms): 1,871 to 3,181 s each on 4 vCPUs (AMD EPYC).", "r²SCAN relaxation of the glass in the DFT code, 6 runs (102 atoms): 281 to 571 s each on 16 vCPUs (AMD EPYC, Intel Xeon).", "levels of the glass in the DFT code, once with HSE06 and twice with dielectric-dependent PBE0, 6 runs (102 atoms): 290 to 470 s each on 16 vCPUs (AMD EPYC, Intel Xeon).", "melt and quench of the insulator on the channel with PET-MAD, 10 runs (276 atoms): 709 to 1,585 s each on 16 vCPUs (AMD EPYC, Intel Xeon).", "r²SCAN relaxation of the stack in the DFT code, 10 runs (372 atoms): 201 to 613 s each on 16 vCPUs (AMD EPYC, Intel Xeon)."]}